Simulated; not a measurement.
{"formula": "NpO3F2", "space_group": "C2/m", "property": "refractive index and optical absorption", "method": {"name": "r²SCAN with spin–orbit coupling, by independent particles, with the shift that would give HSE06's gap without the coupling, and without excitons, local fields or phonons", "program": "dft", "known_error": "In our tests it missed 15 measured gaps of compounds of Tl, Pb or Bi by 0.4 eV on average, mostly too low, and eight refractive indices were 4% too high."}, "notes": ["Each transition is smeared by 0.1 eV, which limits how well an onset is placed.", "Local fields, which are strong in an O–O pair, would lower the index most along its bond, and can halve the birefringence.", "The remaining notes are on the crystal's structure and ground state.", "Where empty 5f levels set the gap, that in r²SCAN+rVV10 can be far narrower than a hybrid functional's, and we haven't tested it against measurement.", "With spin–orbit coupling a gap in r²SCAN+rVV10 is usually too narrow, so it needn't be nearer the real one than the gap without."], "structure": {"cell": {"a": 14.846, "b": 4.479, "c": 5.976, "beta": 92.9}, "sites": [["Np", "4i", 0.1474, 0, 0.2385], ["O", "4i", 0.0087, 0, 0.1108], ["O", "4i", 0.1007, 0, 0.4988], ["O", "4i", 0.1848, 0, 0.9664], ["F", "4i", 0.2773, 0, 0.3767], ["F", "4i", 0.3676, 0, 0.7929]], "relaxed_in": "r²SCAN+rVV10", "starting_structure": "a calculated one from the Alexandria database"}, "values": {"refractive_index_at_long_wavelengths": 2.02, "electronic_permittivity": 4.21, "refractive_index_at_589_nm": 2.28, "refractive_index_at_589_nm_by_polarisation": {"along b": 1.76, "at 29° from c": 1.96, "at 32° from a": 3.11}, "birefringence_at_long_wavelengths": 0.879, "birefringence_at_589_nm": 1.35, "abbe_number": null, "onset_of_direct_absorption_at_1_per_μm_eV": 1.93, "onset_above_band_gap_eV": 0.0, "onset_of_direct_absorption_at_10_per_μm_eV": 2.34, "direct_absorption_at_589_nm_per_μm": 4.0, "efficiency_of_an_ideal_solar_cell_0.5_μm_thick_by_direct_absorption_percent": 24.0}, "ground_state": {"method": "r²SCAN+rVV10", "program": "dft", "energy_above_hull_meV_per_atom": 210, "magnetic_order": "none"}, "notes_on_the_results": {"notes": ["Every transition is moved up by 1.27 eV, which without the coupling would make the least direct gap 2.18 eV, as in HSE06. The coupling narrows r²SCAN's least direct gap by 0.25 eV, to 0.66 eV, which the shift makes 1.93 eV. The band gap is taken as 1.93 eV too, since the change in r²SCAN's would leave the one in HSE06 at 1.94 eV, above that direct gap.", "The absorption at 589 nm is rough: near that height above the edge, a sum on this k-mesh without the coupling is up to 50% off the converged absorption.", "Some polarisation reaches 1 per μm at 1.93 eV, and at 3.37 eV all of them do, a spread of 1.44 eV. The first polarisation lies at 36° from a and the last at 28° from c, 85° apart.", "Up to 9 eV, the mean ε₂, smoothed by 0.1 eV, has 5 peaks, of which the lowest in energy and the most prominent are 5.3 at 2.5 eV, 5.2 at 3.3 eV, 1.9 at 4.6 eV and 2.9 at 7.5 eV.", "Light of 589 nm lies above the direct gap, so the index there is the real part of a complex one, which we haven't tested and which can change fast with the wavelength. The mean index doesn't rise from 656 nm to 486, where it is 2.43 and 2.15, so it has no Abbe number.", "The mean indices, the absorption, its onsets and the efficiency are from n and k averaged over the three principal polarisations, whose permittivities are the eigenvalues of the complex tensor. The electronic permittivity is the mean of those eigenvalues in the static limit, and so needn't be the mean index squared. At 589 nm the three polarisations have indices of 1.76, 1.96 and 3.11, and coefficients 4πk/λ of 1.7, 0.40 and 9.9 per μm. The onsets that are given for single polarisations are for linear ones, which needn't be these. Where the polarisations differ much, a real film or powder can be far from their mean, depending on its grains' size and orientation.", "Sunlight (AM1.5G) offers 16.2 mA/cm² above the band gap of 1.93 eV, of which a film 500 nm thick on a mirror, with no reflection at its front, absorbs 16.0. With only the radiative loss of a perfect absorber with that gap, a film's efficiency would be 24.0%. That is as uncertain as the absorption near the edge.", "Without the coupling, by the same functional and shift, absorption would reach 1 per μm at 2.18 eV, which is 0.01 eV above its band gap of 2.17 eV; the spread between polarisations would be 2.13 eV; the index at 589 nm would be 2.41; a film's efficiency would be 18.5%.", "Local fields would lower the index and the absorption most for light polarised perpendicular to its chains. With an empty 5f shell, the real absorption can begin far under HSE06's gap. UO₃'s begins about 1 eV under it (Wei et al., Chem. Sci. 16, 6744, 2025), and uranyl salts absorb from 2.5 eV (Skrodzki et al., Sci. Rep. 8, 11629, 2018), though our HSE06 gives UO₂F₂ a gap of 5.0 eV. The shift exceeds the unshifted direct gap with the coupling, so the strength of the absorption near the edge is uncertain. r²SCAN misplaces the f levels of Np, so the transitions from or to them are unreliable.", "HSE06's own gap with the coupling is 1.77 eV, where this spectrum takes 1.93.", "The remaining notes are on the crystal's structure and ground state.", "The crystal's relaxation began in space group P-1 with 12 atoms in the primitive cell, and ended within 0.03 Å of the higher symmetry of space group C2/m."]}, "run_times": {"this_property": ["r²SCAN single point (12 atoms, 54 k-points): 40 s on 4 vCPUs (Intel Xeon).", "r²SCAN single point (12 atoms, 224 k-points): 33 s on 16 vCPUs (Intel Xeon).", "r²SCAN single point with band energies, 2 runs (12 atoms, 112 k-points): 17 s (bands at 38 k-points) and 29 s (bands at 335 k-points) on 16 vCPUs (Intel Xeon).", "HSE06 single point with band energies (12 atoms, 90 k-points, bands at 6 k-points): 3.8 min on 16 vCPUs (Intel Xeon).", "r²SCAN+SOC single point with band energies (12 atoms, 90 k-points, with a search for the band edges over many further k-points): 3.6 min on 16 vCPUs (Intel Xeon).", "r²SCAN+SOC ground state and band symmetries (12 atoms, 6×6×6 k-mesh): 82 s on 16 vCPUs (Intel Xeon).", "r²SCAN+SOC single point with independent-particle optics (12 atoms, 144 k-points, 1,152-point k-mesh for the optics, 130 empty bands): 25 min on 32 vCPUs (Intel Xeon).", "r²SCAN single point with independent-particle optics, 2 runs (12 atoms, 65 empty bands): 2.9 min (144 k-points, 1,152-point k-mesh for the optics) and 3.0 min (168 k-points, k·p interpolation between the k-points) on 16 vCPUs (Intel Xeon).", "Together these used 18 vCPU-hours."]}}